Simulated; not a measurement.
{"step": "N–H + H′₂ → N–H′ + HH′", "site": "a dangling bond on N, backed by two Si", "place": "4.7 Å into the amorphous Si₂N₂O from interface 2, Si(001) under Si₂N₂O", "stack": "Si₂N₂O on Si(001)", "series": ["the step X–H + H′₂ → X–H′ + HH′ (X is the site's own atom), at the dangling bonds in a stack of Si₂N₂O on Si(001)"], "model": "The clean cell has 244 atoms and is 11.5 × 11.5 Å in the plane. It repeats 18 Å of Si and 10 Å of amorphous Si₂N₂O, with no vacuum. In the plane the Si has r²SCAN's lattice constant (a = 5.444 Å). The film is one small, fully bonded network of about 2.9 g/cm³, which stands in for the glass. The channel's atoms with one, two and three bonds to O or N number 2, 6 and 1 at interface 1, and 2, 6 and 1 at interface 2. The cell is one of 48 networks that were annealed by switching bonds under a model of springs, with eight H atoms on chosen sorts of site. The learned potential PET-MAD relaxed the lowest, and r²SCAN chose among eight for a low energy, a clean gap, a small field in the channel and a usual density. The first choice broke bonds as it aged, and this is a later one. The cell was aged until 47 anneals and pushes with PET-MAD proposed nothing that r²SCAN put 0.01 eV lower. r²SCAN then relaxed its atoms and its period. A real interface has many local structures, and this is only one.", "method": "Plane-wave PAW DFT in our DFT code, with waves that fade out about a cutoff of 510 eV and end at 561, the one k-point (¼, ¼, ¼) and 0.01 eV of Gaussian smearing. A model of springs sketched routes for this step, with its possible partners and the sides from which they meet. PET-MAD and another learned potential followed those, and proposed 2 routes. The meta-GGA r²SCAN took a single point at each one's top, and relaxed the ends of each, with all atoms free in a fixed lattice. It ran a climbing-image nudged elastic band of five inner images on 1 of them. The screened hybrid HSE06 then relaxed that route's ends and band again. The values in the double range-separated hybrid HISS are single points on HSE06's structures. The values in r²SCAN+rVV10 and the GGA RPBE are single points on r²SCAN's structures. The periodic images of each stage's fitted dipole are removed by this study's own model of layered dielectrics. Every functional's start, top and end were solved with a search for lower electronic states. This is one step at one site of one model, and another mechanism can be lower. The energies have no vibrations, tunnelling or temperature.", "known_errors": "Against 10 measured activation energies of H₂'s reaction with dangling bonds and of the H's loss, with zero-point terms, HSE06 was 0.35 eV off on average (16% of their size). That missed our marks, but beat predicting no change between like cases. The others' mean misses were: HISS 0.36 eV (17%), r²SCAN 0.39 eV (18%). At the Si and Ge of a channel, its barriers counted from H₂ in the gas were on average 0.33 eV too low (21%), and its energies to free an H atom 0.48 eV too high (18%). Some of the measured barriers count from H₂ dissolved in the oxide, which could move that first error by 0.1 eV (6%) either way. Those are all in Si, SiGe, SiC or SiO₂, and no other material's, passivant's or step's energy was checked. In 162 cases drawn at random, a wider search from another seed found a top over 0.1 eV lower in r²SCAN for 11, by up to 1.05 eV (65% of its barrier). In 124 cases, VASP's r²SCAN barrier on the same structures differed by 0.01 eV on average (0.9%).", "conventions": "The reaction energy is the end's less the start's. Each is this route's own local minimum, with the reactants or the products side by side, and their lowest form can lie well under it. Atoms keep their numbers in the clean stack, but for added ones and the site's own H, which follow those, and z runs across the layers. Each near atom is given in one periodic image, so a bond may cross the cell's edge. An IAO charge is an atom's charge in our DFT code's intrinsic atomic orbitals.", "bonds_in_HSE06": {"broken": ["N167–H245", "H246–H247"], "formed": ["N167–H246", "H245–H247"]}, "barrier_eV": {"HSE06": 2.75, "HISS": 2.96, "r²SCAN": 2.72, "r²SCAN+rVV10": 2.71, "RPBE": 2.6}, "reverse_barrier_eV": {"HSE06": 2.75, "HISS": 2.96, "r²SCAN": 2.72, "r²SCAN+rVV10": 2.71, "RPBE": 2.6}, "reaction_energy_eV": {"HSE06": 0.0, "HISS": 0.0, "r²SCAN": 0.0, "r²SCAN+rVV10": 0.0, "RPBE": 0.0}, "eV over the neutral passivated site alone and H₂ in the gas": {"start": {"HSE06": 0.87, "HISS": 0.81, "r²SCAN": 0.8, "r²SCAN+rVV10": 0.69, "RPBE": 1.17}, "top": {"HSE06": 3.61, "HISS": 3.77, "r²SCAN": 3.52, "r²SCAN+rVV10": 3.4, "RPBE": 3.77}, "end": {"HSE06": 0.87, "HISS": 0.81, "r²SCAN": 0.8, "r²SCAN+rVV10": 0.69, "RPBE": 1.17}}, "agreement_of_the_functionals": {"spread_of_the_barrier": "0.36 eV, or 13% of HSE06's barrier", "all_give_the_reaction_energy_one_sign": true}, "paths": {"HSE06": {"distance_along_it_angstrom": [0.0, 0.91, 1.84, 2.93, 4.0, 5.14, 6.03], "uncorrected_energy_eV": [0.0, 0.02, 0.08, 2.75, 0.12, 0.01, 0.0], "lengths_angstrom": {"N167–H245": [1.01, 1.01, 1.01, 1.53, 2.27, 2.47, 2.36], "N167–H246": [2.37, 2.84, 2.28, 1.54, 1.0, 1.01, 1.01], "H245–H247": [2.04, 1.73, 1.79, 0.93, 0.74, 0.73, 0.73], "H246–H247": [0.73, 0.73, 0.73, 0.94, 1.8, 2.01, 2.03]}}, "r²SCAN": {"distance_along_it_angstrom": [0.0, 1.0, 2.06, 3.13, 4.2, 5.04, 5.94], "uncorrected_energy_eV": [0.0, 0.11, 2.72, 0.16, 0.02, 0.01, 0.0], "lengths_angstrom": {"N167–H245": [1.01, 1.01, 1.54, 2.29, 2.52, 2.39, 2.34], "N167–H246": [2.36, 2.25, 1.54, 1.0, 1.01, 1.01, 1.01], "H245–H247": [2.1, 1.8, 0.93, 0.73, 0.73, 0.73, 0.73], "H246–H247": [0.73, 0.73, 0.94, 1.75, 1.95, 2.3, 2.13]}}}, "hydrogen's_vibrations_in_r²SCAN": {"moving_atoms_with_all_others_held": ["H245", "H246", "H247"], "harmonic_modes_per_cm": {"start": [227, 299, 385, 492, 552, 827, 1025, 3450, 4559], "top": ["2196i", 359, 615, 653, 857, 1167, 1530, 2466, 2890], "end": [243, 313, 383, 497, 554, 828, 1029, 3446, 4555]}, "zero_point_energy_to_add_eV": {"barrier": {"H": -0.079, "D": -0.056}, "reverse_barrier": {"H": -0.081, "D": -0.057}, "reaction_energy": {"H": 0.002, "D": 0.001}}}, "rates": {"about": "Estimates as (kT/h) exp(−barrier/kT), with any zero-point term above, and with no entropy or tunnelling. They are for atoms that already lie as at that end, so the supply of a reactant isn't in them. A barrier under 0.15 eV has none, nor has a path with no top between its ends, or an end that is held or that lies over a dip. The isotope ratio is from the harmonic partition functions of the modes above. An error of 0.1 eV is a factor of 18 at 125 °C, and of 6 at 400 °C.", "forward at 125 °C": {"log10_per_second": {"HSE06": -20.9, "HISS": -23.5, "r²SCAN": -20.5, "r²SCAN+rVV10": -20.4, "RPBE": -19.0}, "spread_in_decades": 4.5, "rate_over_that_with_D_for_every_moving_H": 3.2}, "forward at 400 °C": {"log10_per_second": {"HSE06": -6.9, "HISS": -8.4, "r²SCAN": -6.6, "r²SCAN+rVV10": -6.6, "RPBE": -5.7}, "spread_in_decades": 2.7, "rate_over_that_with_D_for_every_moving_H": 2.5}, "reverse at 125 °C": {"log10_per_second": {"HSE06": -20.9, "HISS": -23.5, "r²SCAN": -20.5, "r²SCAN+rVV10": -20.4, "RPBE": -19.0}, "spread_in_decades": 4.5, "rate_over_that_with_D_for_every_moving_H": 3.2}, "reverse at 400 °C": {"log10_per_second": {"HSE06": -6.8, "HISS": -8.4, "r²SCAN": -6.6, "r²SCAN+rVV10": -6.5, "RPBE": -5.7}, "spread_in_decades": 2.7, "rate_over_that_with_D_for_every_moving_H": 2.5}}, "electrons_in_HSE06": {"gap of Si, eV": 1.13, "start": {"iao_charges": {"H245": 0.33, "H246": -0.01, "H247": 0.01, "N167": -1.04}}, "top": {"iao_charges": {"H245": 0.29, "H246": 0.29, "H247": -0.01, "N167": -1.16}}, "end": {"iao_charges": {"H245": -0.01, "H246": 0.33, "H247": 0.01, "N167": -1.04}}}, "ends_in_HSE06": {"start": [{"atom": "H245", "bonds_angstrom": {"N167": 1.008}}, {"atom": "H246", "bonds_angstrom": {"H247": 0.733}}, {"atom": "H247", "bonds_angstrom": {"H246": 0.733}}, {"atom": "N167", "bonds_angstrom": {"H245": 1.008, "Si179": 1.686, "Si219": 1.711}, "bond_angles_degrees": [113.6, 119.7, 120.0]}], "end": [{"atom": "H245", "bonds_angstrom": {"H247": 0.732}}, {"atom": "H246", "bonds_angstrom": {"N167": 1.008}}, {"atom": "H247", "bonds_angstrom": {"H245": 0.732}}, {"atom": "N167", "bonds_angstrom": {"H246": 1.008, "Si179": 1.686, "Si219": 1.711}, "bond_angles_degrees": [113.6, 119.6, 119.9]}]}, "near_atoms_in_HSE06_angstrom": {"start": {"H247": [-0.33, 0.49, -0.45], "H245": [-0.47, -1.36, 0.4], "H246": [-0.95, 0.44, -0.06], "H178": [1.31, 0.67, -0.99], "N167": [-1.35, -1.85, 0.4], "O241": [0.0, 0.72, 2.28], "O220": [-0.81, -0.8, -2.24], "Si177": [1.97, -0.57, -1.39], "N145": [1.53, -2.03, -0.56], "Si204": [-0.01, 2.21, 1.64], "O230": [1.4, 2.24, 0.87], "N125": [-1.16, 2.71, 0.53], "Si179": [-2.65, -1.23, 1.28], "N143": [-3.01, 0.5, 1.4], "Si185": [-2.39, -0.44, -2.38], "O231": [-0.27, 2.64, -2.16], "Si212": [-2.75, 2.18, 0.98], "N140": [-3.45, 0.02, -1.16], "Si219": [-1.39, -3.55, 0.22], "N164": [-2.39, -1.75, 2.95], "Si187": [-1.09, -2.84, 3.04], "N171": [-1.1, -4.04, 1.82], "O228": [-2.91, -3.7, -0.26]}, "top, those over 0.1 Å from the start": {"H247": [0.0, 0.0, 0.0], "H245": [-0.26, -0.71, 0.54], "H246": [-0.63, -0.63, -0.3], "O220": [-0.81, -0.7, -2.18], "N125": [-1.14, 2.56, 0.46]}, "end, those over 0.1 Å from the start": {"H245": [-0.94, 0.44, -0.06], "H246": [-0.47, -1.36, 0.4]}}, "run_times": ["r²SCAN relaxation in our DFT code (244 atoms): 43 s on 16 vCPUs (AMD EPYC).", "r²SCAN single point with a search for lower states in our DFT code, 4 runs (244 to 246 atoms): 87 to 363 s each on 16 vCPUs (AMD EPYC, Intel Xeon, Intel Xeon 6975P-C).", "sketches of the reaction's routes from a model of springs: 5 s on 2 vCPUs (AMD EPYC).", "searches for saddles and their ends with a learned potential, and not DFT (246 atoms): 31 s on one shared H100.", "r²SCAN single point in our DFT code, 2 runs (246 atoms): 33 to 88 s each on 16 vCPUs (AMD EPYC, Intel Xeon).", "r²SCAN relaxation of a reaction's end in our DFT code, 4 runs (246 atoms): 160 to 419 s each on 16 vCPUs (Intel Xeon).", "search of the reaction's routes with the learned potential PET-MAD (246 atoms): 1,040 s on 16 vCPUs (AMD EPYC).", "r²SCAN elastic band in our DFT code (246 atoms): 1,171 s on 16 vCPUs (AMD EPYC).", "HSE06 relaxation in our DFT code (244 atoms): 251 s on 16 vCPUs (AMD EPYC).", "HSE06 single point with a search for lower states in our DFT code (244 atoms): 364 s on 32 vCPUs (AMD EPYC).", "HSE06 relaxation of a reaction's end in our DFT code, 2 runs (246 atoms): 15 to 16 s each on one H100.", "HSE06 elastic band in our DFT code (246 atoms): 90 s on one H100.", "HSE06 single point with a search for lower states in our DFT code, 3 runs (246 atoms): 30 to 44 s each on one H100.", "HISS single point with a search for lower states in our DFT code, 3 runs (246 atoms): 45 to 52 s each on one H100.", "HISS single point with a search for lower states in our DFT code (244 atoms): 365 s on 32 vCPUs (AMD EPYC).", "RPBE single point with a search for lower states in our DFT code, 4 runs (244 to 246 atoms): 56 to 92 s each on 16 vCPUs (AMD EPYC).", "r²SCAN+rVV10 single point with a search for lower states in our DFT code, 4 runs (244 to 246 atoms): 101 to 295 s each on 16 vCPUs (AMD EPYC, Intel Xeon).", "r²SCAN displacements of hydrogen in our DFT code, 3 runs (246 atoms): 317 to 429 s each on 16 vCPUs (AMD EPYC)."]}